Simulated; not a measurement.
{"formula": "CoCO3", "space_group": "R-3c", "property": "the elastic constants, and the bulk, shear and Young's moduli", "method": {"name": "small strains, starting from the crystal as relaxed in BLYP", "program": "our DFT code", "run_in": "BLYP", "as_run": ["Our DFT code strained the relaxed crystal, in BLYP."], "by_quantity": ["bulk modulus: BLYP, Hill's mean"], "in_general": "The cell is strained slightly along each independent direction, its atoms are relaxed, and the elastic constants are read from the stresses, in the ground state's own method and magnetic order. The moduli are Hill's means for a dense polycrystal at 0 K. They say how a perfect crystal gives at first, and nothing of when it yields or breaks. Our DFT code, VASP or ABINIT gives the forces and stresses, and our own scripts fit the constants to them. Outside our DFT code they also relax the atoms, and they correct VASP's stress for its cutoff."}, "notes": ["Our DFT code strained the relaxed crystal, in BLYP."], "structure": {"cell": {"a": 4.737, "c": 15.295}, "sites": [["Co", "6b", 0, 0, 0], ["C", "6a", 0, 0, 0.25], ["O", "18e", 0.2741, 0, 0.25]], "relaxed_in": "BLYP", "starting_structure": "a measured one from the Crystallography Open Database"}, "values": {"bulk_modulus_in_GPa": 107, "shear_modulus_in_GPa": 46, "Young's_modulus_in_GPa": 121}, "notes_on_the_results": {"notes": ["Elastic constants in GPa (atoms relaxed under strains of about 1%, x along a and y in the plane of a and b): C₁₁ = 204, C₁₂ = 100, C₁₃ = 63.0, C₃₃ = 136, C₄₄ = 38.6, C₁₄ = 5.3.", "A polycrystal, by Hill's mean: bulk modulus 107 GPa, shear modulus 46.0 GPa, Young's modulus 121 GPa, Poisson's ratio 0.31."]}, "run_times": {"this_calculation": ["Our DFT code, BLYP relaxation in a fixed cell for the elastic constants, 5 runs (10 atoms, 675 k-points, spin-polarised): from 25 s (3 steps) to 2.1 min (4 steps) on 16 vCPUs, summing to 6.4 min."]}}